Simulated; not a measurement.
{"title": "Diffusion of Fe through TiSi, by Ti vacancies", "series": ["Fe in silicides, on a metal's site", "Guests in TiSi, on the Ti site"], "method": "Plane-wave PAW DFT in our DFT code, in a neutral periodic cell of the ideal crystal, of fixed size, at 0 K, with no zero-point energy or spin–orbit coupling. The learned potential PET-MAD-S 1.6 proposed starting structures, and gives none of the values. r²SCAN relaxed them with quicker settings: a 2×2×2 k-mesh, a smearing of 0.2 eV, coarser grids, larger cores for a host's late metals, and plane waves that fade out around 390 eV. r²SCAN's energies are single points at those structures, on a 6×6×5 mesh (interpolated from a coarser one) with that cutoff at 510 eV and a search for lower electronic and magnetic states, and are extrapolated from a smearing of 0.1 eV to none. PBEsol, RPBE and optB86b-vdW gave single points on the coarse mesh, with spin only where r²SCAN has moments and with those structures stretched to each one's own lattice, and take r²SCAN's correction for the mesh.", "search": "The potential found 20 forms and tried 82 paths between them. r²SCAN then made 15 relaxations, screened the saddles that could matter by single points, and made 11 climbing-image elastic bands, from bent starts. No saddle's vibrations were calculated. The search allows one vacancy, within 5.8 Å of the guest, and at most one host atom on a wrong site, so it leaves out clusters of vacancies. This is diffusion through the perfect lattice, while in a real film grain boundaries are often much faster.", "definitions": "The migration barrier is the highest saddle of the lowest path found on which the guest can travel without end, over the defect's lowest form. The pair has to travel as a whole, so the vacancy must also get round the guest, or leave it and come back. A binding energy is positive where the two attract. The activation energies are the highest saddle over the lone guest on its site, with and without the cost of making the vacancy, and hold at low temperature while few guests are paired. But where a vacancy costs less than the binding energy, most guests on these sites are paired in equilibrium, so the one with equilibrium vacancies counts from the pair, and equals the migration barrier. Clusters aren't allowed for. A guest that prefers another sort of site has to pay that difference too. A removed host atom goes to a reservoir at either of two limits. Each is where the host meets that pure element (hexagonal close-packed Ti; diamond-cubic Si) or, if that comes first, where the other element's vacancies cost nothing. Each method has its own limits, which are named as in r²SCAN. These are outer bounds, which ignore antisites, the host's other compounds and any that the guest would form. A relaxation volume is by how much the defect would swell the crystal at a fixed shape (which the bulk modulus also assumes), and directions are on the conventional cell's three axes.", "known_errors": "Against measurements, the main method's activation energies with equilibrium vacancies, taken at a pure element's chemical potential or midway between the two and not at these records' narrower limits, were 51% off on average (2.25 eV, and at worst 101% too high, for Mo in MoSi₂) for 10 cases in TiC, ZrC, NbC, NiAl, MoSi₂, TiSi₂, CoSi₂ and TiN, and 9 were too high. That misses our mark for the values. The other functionals erred alike. The cell's size and the search's limits explain a part. The rest, which wasn't tested, is probably that real samples are off stoichiometry, and diffuse by clusters of defects or along boundaries. So diffusion in a real film may be many decades faster. The barrier wasn't checked apart from the other terms. In tests, a final mesh 1.6 times as dense moved 9 barriers by 0.01 eV on average (0.4% of their size, and 0.03 eV at most), and 21 vacancies' formation energies by 0.03 eV on average (1.4% of their size, and 0.13 eV at most). Cells of twice the size moved 14 barriers by 0.09 eV on average (3.0% of their size, and 0.39 eV at most), and 12 vacancies' formation energies by 0.07 eV on average (2.3% of their size, and 0.29 eV at most). VASP in our DFT code's place moved 7 barriers by 0.01 eV on average (0.3% of their size, and 0.02 eV at most), and 4 vacancies' formation energies by 0.01 eV on average (0.3% of their size, and 0.02 eV at most). The search can miss a lower path or form. Of 53 routes that a test searched again, twice as hard and with other potentials, 4 ended with a saddle or a resting form over 0.1 eV lower, and 2 with one that much higher, by up to 23% of the barrier. Binding energies are less sure in proportion. The denser mesh moved 7 of them by 0.03 eV on average (9% of their size, and 0.06 eV at most), and the larger cells moved 10 by 0.04 eV (10%, and 0.14 eV at most).", "host": {"name": "TiSi", "structure": "FeB type", "space_group": "Pnma (62)", "r²SCAN lattice constants, Å": [6.507, 3.631, 4.99], "r²SCAN bulk modulus, GPa": 155, "supercell": "96 sites, at least 11.91 Å from their images", "formation energy, eV per atom": {"r²SCAN": -0.8, "PBEsol": -0.85, "RPBE": -0.74, "optB86b-vdW": -0.77}, "r²SCAN mean Bader charges, e": {"Ti": 1.26, "Si": -1.26}, "r²SCAN chemical potentials, in eV from the pure elements'": {"Ti-rich": {"Ti": 0.0, "Si": -1.61}, "Si-rich": {"Ti": -1.61, "Si": 0.0}}}, "values": {"migration barrier, eV": {"r²SCAN": 3.15, "PBEsol": 3.22, "RPBE": 2.98, "optB86b-vdW": 3.13}, "vacancy's formation energy, eV": {"against pure Ti": {"r²SCAN": 3.43, "PBEsol": 3.44, "RPBE": 3.09, "optB86b-vdW": 3.26}, "Ti-rich": {"r²SCAN": 3.43, "PBEsol": 3.44, "RPBE": 3.09, "optB86b-vdW": 3.26}, "Si-rich": {"r²SCAN": 1.82, "PBEsol": 1.74, "RPBE": 1.61, "optB86b-vdW": 1.71}}, "activation energy with equilibrium vacancies, eV": {"Ti-rich": {"r²SCAN": 6.3, "PBEsol": 6.31, "RPBE": 5.78, "optB86b-vdW": 6.05}, "Si-rich": {"r²SCAN": 4.69, "PBEsol": 4.61, "RPBE": 4.3, "optB86b-vdW": 4.51}}, "binding energy of the lowest pair, eV": {"r²SCAN": 0.28, "PBEsol": 0.35, "RPBE": 0.29, "optB86b-vdW": 0.34}, "activation energy at a fixed concentration of vacancies, eV": {"r²SCAN": 2.88, "PBEsol": 2.87, "RPBE": 2.69, "optB86b-vdW": 2.79}, "r²SCAN binding energy of a pair 5.02 Å apart, partly with the quicker settings, eV": 0.05, "the path's highest hop that moves the guest": {"in which": "the guest moves 3.63 Å", "its top over the lowest pair, eV": {"r²SCAN": 2.44, "PBEsol": 2.6, "RPBE": 2.27, "optB86b-vdW": 2.41}}, "directions": "That barrier is for travel along [0 1 0] or any equivalent. A vacancy that goes further than 5.8 Å from the guest wasn't tried, and might open more directions at that barrier.", "migration barrier in all three dimensions (an upper bound), eV": {"r²SCAN": 3.65, "PBEsol": 3.72, "RPBE": 3.41, "optB86b-vdW": 3.59}, "agreement": "r²SCAN, PBEsol, RPBE and optB86b-vdW put the migration barrier from 2.98 to 3.22 eV, a spread of 8% of r²SCAN's value."}, "rates": {"about": "Each is log₁₀ of a rate in s⁻¹, as ν exp(−E/kT) with that functional's energy. ν is 5.4 THz, the frequency in a sine-shaped well of the limiting hop's r²SCAN height, length and mass. That leaves out the entropy and the number of equivalent hops, which can add two or more decades, and an error of 0.1 eV is 0.75 decades at 400 °C.", "one pair's passages over the highest saddle": {"100 °C": {"r²SCAN": -29.9, "PBEsol": -30.8, "RPBE": -27.5, "optB86b-vdW": -29.5}, "400 °C": {"r²SCAN": -10.9, "PBEsol": -11.4, "RPBE": -9.6, "optB86b-vdW": -10.7}, "800 °C": {"r²SCAN": -2.1, "PBEsol": -2.4, "RPBE": -1.2, "optB86b-vdW": -2.0}}}, "the lowest form, in r²SCAN": {"form": "The guest is on a site of Ti, 0.05 Å from its centre. Empty site: Ti (3.2 Å from the guest).", "guest's nearest atoms' distances, Å": {"Si": [2.49, 2.51, 2.52, 2.52, 2.53, 2.68, 2.72], "Ti": [3.2, 3.2, 3.22, 3.23]}, "guest's Bader charge, e": 0.29, "guest's Bader volume, Å³": 12.9, "guest's moment, μB": 2.48, "relaxation volume, Å³": -6.1, "atoms around the guest (x y z from it, Å)": "Si 1.74 -1.78 0.06; Si 1.73 1.82 0.06; Si -0.99 0.09 -2.31; Si -1.43 -1.77 1.08; Si -1.45 1.81 1.00; Si -0.89 0.04 2.53; Si 2.34 0.02 -1.38; Ti 0.90 -1.77 -2.50; Ti 0.92 -1.79 2.48; Ti 0.92 1.83 2.48; Ti -2.34 -1.81 -1.29; Ti 0.93 1.85 -2.52; Ti 3.20 0.02 1.21"}, "the highest saddle, in r²SCAN": {"on a hop in which": "an atom of Ti moves 3.27 Å", "that atom's nearest atoms' distances, Å": {"Si": [2.32, 2.34, 2.79, 2.91], "Ti": [2.82], "Fe": [2.86]}, "guest's nearest atoms' distances, Å": {"Si": [2.49, 2.5, 2.53, 2.54, 2.64, 2.71, 2.76], "Ti": [2.86, 3.14, 3.17, 3.22]}, "guest's Bader charge, e": 0.29, "guest's Bader volume, Å³": 12.7, "guest's moment, μB": 2.61, "relaxation volume, Å³": 1.1, "atoms around the guest (x y z from it, Å)": "Si 1.63 1.88 -0.06; Si -1.40 -1.80 1.01; Si 1.77 -1.80 -0.02; Si -0.92 0.13 -2.36; Si -1.51 1.72 1.32; Si -0.84 -0.07 2.57; Si 2.36 0.03 -1.44; Ti -0.98 2.57 -0.78; Ti 0.93 1.79 2.41; Ti 0.97 -1.83 2.40; Ti -2.29 -1.81 -1.37; Ti 0.93 -1.77 -2.58; Ti 1.00 1.84 -2.66; Ti 3.22 0.02 1.12; Ti -3.29 -0.05 1.15"}, "path": {"about": "Energies here are r²SCAN's with the quicker settings, over form A, which is the lowest with the final ones. These hops can be repeated without end, and each round advances the guest by 1.82 Å along [0 1 0] on average.", "forms": {"A": {"energy, eV": 0.0, "form": "The guest is on a site of Ti, 0.05 Å from its centre. Empty site: Ti (3.2 Å from the guest)."}, "B": {"energy, eV": 0.24, "form": "The guest is on a site of Ti, 0.01 Å from its centre. Empty site: Ti (3.6 Å from the guest)."}}, "hops": [{"from": "A", "to": "B", "in which": "an atom of Ti moves 3.27 Å", "top, eV": 3.14}, {"from": "B", "to": "B", "in which": "the guest moves 3.63 Å", "top, eV": 2.45}, {"from": "B", "to": "A", "in which": "an atom of Ti moves 3.27 Å", "top, eV": 3.14}, {"from": "A", "to": "A", "in which": "the guest moves 3.29 Å", "top, eV": 1.54}]}, "run_times": ["r²SCAN relaxation of the perfect supercell, in our DFT code (96 atoms): 67 s on 16 vCPUs (AMD EPYC).", "r²SCAN single points at the full cutoff, on the fine mesh with a search for lower electronic states, and on the coarse mesh, in our DFT code, 11 runs (95 to 96 atoms): 23 to 38 s each on one H100.", "single points in PBEsol, RPBE, optB86b-vdW, in our DFT code, 4 runs (95 to 96 atoms): 10 to 137 s each on one H100.", "relaxations of a reference crystal or molecule in each functional, in our DFT code, 8 runs (2 to 8 atoms): 6 to 78 s each on 8 vCPUs (AMD EPYC).", "a search for forms and paths with the learned potential PET-MAD-S 1.6, which only proposes structures (95 atoms): 1,218 s on 8 vCPUs (AMD EPYC).", "a stretch of the search for the lowest path, which is many r²SCAN relaxations and elastic bands, in our DFT code (95 atoms): 391 s on one H100.", "a search for single sites' forms with the learned potential PET-MAD-S 1.6, which only proposes structures, 2 runs (95 to 96 atoms): 108 to 288 s each on 4 vCPUs (AMD EPYC, Intel Xeon).", "r²SCAN relaxations of one site, in our DFT code, 2 runs (95 to 96 atoms): 77 to 188 s each on 8 vCPUs (AMD EPYC)."]}